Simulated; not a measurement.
{"formula": "Ba2Pd4In5", "space_group": "Fmmm", "property": "orbital make-up of the electronic states", "method": {"name": "r²SCAN, with Löwdin's projections of the states", "program": "our DFT code", "known_error": "In our tests on 61 crystals, our DFT code and VASP agreed within 0.05 eV on a centre and 1 point on a share nine times in ten, but another choice of orbitals often changes a share by 10 to 60% of itself, and typically moves a centre by 0.1 eV, or by 0.3 for an early metal's d and 0.7 for a metal's p."}, "notes": ["Our DFT code projects the states on free atoms' orbitals, made orthogonal by Löwdin's method, and our own script averages over energy, so counts and shares are approximate.", "A shell's centre is the mean energy of the middle 80% of its filled states, over all its element's atoms, and its marks are the means around their 10% and 90% points. Its count includes its share of the bonds, so a formally empty shell has one too.", "Energies are from the Fermi level, and states are counted down to −12 eV, or −17 for Ba 5p, In 5s and In 5p. A shell may have gaps between its marks, so its centre is a mean and needn't be a level. Weight in a distant band can pull a mark far out, and the centre too.", "Densities of states are of both spins, and are converged to about 5%, except beside narrow peaks and in dips. Those at the Fermi level are averaged over about 0.1 eV, so beside a steep edge they take in its tail.", "The rest of the states lies in shells that aren't named, such as most elements' outer s, or in no orbital, as between the atoms. Most metals' empty p shells aren't projected on, so their neighbours' counts and shares take in part of that weight.", "The empty d shell of Ba is projected on for the shares, and not for the counts.", "The d shell of Ba is wide enough to take in part of the neighbours' states, so its weight at the Fermi level can be too high.", "These states are calculated without spin–orbit coupling, which would split Ba 5p and In 5p."], "structure": {"cell": {"a": 6.272, "b": 11.294, "c": 15.696}, "sites": [["Ba", "8i", 0, 0, 0.355], ["Pd", "16m", 0, 0.1511, 0.1297], ["In", "4a", 0, 0, 0], ["In", "8e", 0.25, 0.25, 0], ["In", "8f", 0.25, 0.25, 0.25]], "relaxed_in": "r²SCAN", "starting_structure": "a calculated one from the Alexandria database"}, "values": {"filled_shells": {"Ba 5p": {"electrons_per_atom": 6.0, "centre_eV": -13.85, "lower_mark_eV": -14.0, "upper_mark_eV": -13.6}, "Pd 4d": {"electrons_per_atom": 9.4, "centre_eV": -2.96, "lower_mark_eV": -4.0, "upper_mark_eV": -2.0}, "In 5s": {"electrons_per_atom": 1.2, "centre_eV": -5.7, "lower_mark_eV": -7.9, "upper_mark_eV": -1.5}, "In 5p": {"electrons_per_atom": 2.2, "centre_eV": -2.7, "lower_mark_eV": -6.9, "upper_mark_eV": -0.3}}, "states_at_the_fermi_level_per_eV_per_atom": 0.49, "mean_states_per_eV_per_atom_in_ranges_from_the_fermi_level": {"−1.5 to 0 eV": 0.44, "−0.3 to 0 eV": 0.51, "0 to 0.3 eV": 0.53, "0 to 1.5 eV": 0.47}, "shares_at_the_fermi_level_percent": {"In 5p": 52, "Ba 5d": 19, "Pd 4d": 16, "In 5s": 5, "the rest": 8}, "states_at_the_fermi_level_per_eV_per_atom_of_its_element": {"Ba 5d": 0.52, "Pd 4d": 0.21, "In 5s": 0.058, "In 5p": 0.56}}, "ground_state": {"method": "r²SCAN", "program": "our DFT code", "energy_above_hull_meV_per_atom": 75, "magnetic_order": "none"}, "notes_on_the_results": {"notes": ["Within 1.5 eV of the Fermi level the density of states, per eV and atom and averaged over about 0.1 eV, is highest (0.59) at +0.30 eV. Within 1.5 eV of the Fermi level it is lowest (0.24) at −1.30 eV."]}, "run_times": {"this_property": ["Our DFT code, r²SCAN single point with density of states, 2 runs (11 atoms, 7×7×7 k-mesh, 13×13×13 k-mesh for the density of states): 46 to 50 s each on 16 vCPUs (AMD EPYC).", "Of these, the runs added for the analysis of the shells (methods run: r²SCAN) used 13 vCPU-minutes.", "Of these, the runs added for the analysis of the Fermi level (methods run: r²SCAN) used 12 vCPU-minutes.", "A calculation may also rest on runs that weren't added for it."]}}